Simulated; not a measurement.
{"material": "amorphous Nb₅₅Hf₄₅ oxide", "nominal_atomic_percent": {"Hf": 13.74, "Nb": 16.79, "O": 69.47}, "how_its_cells_were_made": "The learned potential PET-MAD-S 1.6 cooled 6 melts of about 99 atoms (starting temperature 3900 to 4400 K) at 85 to 97 K/ps, with its pressure corrected to DFT's, to 45% of their starting temperature, and then to 300 K in a few ps. VASP, in r²SCAN+rVV10 without spin, then relaxed each glass's atoms and volume at 0 K. Springs kept the hot anions from pairing. So fast a quench leaves more disorder than a real glass has, and the composition may really crystallise or unmix.", "cell": "Number 4 of 6. One cell's values scatter about the glass's.", "atoms_in_the_cell": {"Hf": 14, "Nb": 16, "O": 68}, "structure": {"method": "A learned potential's quench, last relaxed in r²SCAN+rVV10 by our DFT code.", "cubic_cell_side_angstrom": 10.736, "positions_angstrom": {"Hf": [[9.57, 8.84, 5.57], [4.76, 10.38, 7.46], [1.2, 9.13, 0.14], [1.03, 1.52, 1.26], [6.46, 0.86, 2.46], [3.6, 2.49, 5.97], [7.31, 1.23, 5.94], [9.29, 2.32, 3.43], [2.1, 2.23, 8.78], [9.12, 5.82, 3.82], [4.61, 4.02, 9.48], [3.95, 9.31, 2.75], [9.75, 6.16, 0.7], [6.82, 8.89, 10.62]], "Nb": [[4.06, 5.66, 4.43], [4.12, 0.14, 0.14], [9.55, 8.28, 8.86], [1.48, 4.42, 3.12], [6.26, 8.26, 4.69], [1.1, 6.63, 6.25], [1.32, 10.69, 4.44], [6.77, 4.53, 1.87], [6.85, 1.55, 9.64], [9.93, 3.22, 10.01], [7.14, 5.68, 9.43], [3.95, 7.9, 9.56], [6.61, 4.85, 6.44], [9.38, 9.65, 2.01], [10.41, 3.28, 6.68], [1.7, 5.51, 9.61]], "O": [[10.15, 2.7, 1.4], [1.93, 5.93, 7.84], [0.37, 4.69, 0.17], [5.87, 5.06, 0.22], [4.44, 0.57, 2.02], [8.34, 3.99, 2.97], [9.26, 2.1, 5.54], [0.41, 1.77, 9.96], [6.46, 2.7, 1.55], [0.2, 9.46, 9.19], [8.32, 9.61, 9.61], [2.09, 7.33, 10.51], [10.6, 10.58, 0.89], [8.08, 5.08, 5.32], [4.65, 8.84, 0.84], [10.25, 9.35, 3.6], [8.51, 4.65, 10.56], [4.84, 1.8, 10.0], [6.7, 0.67, 7.94], [8.52, 0.62, 2.37], [4.73, 7.6, 3.57], [5.5, 4.98, 3.06], [6.43, 0.22, 0.43], [0.63, 3.88, 8.64], [6.62, 3.36, 9.28], [5.24, 9.83, 9.37], [2.57, 1.23, 10.61], [10.32, 8.11, 1.04], [8.06, 7.67, 4.42], [10.65, 5.1, 6.45], [5.6, 5.28, 8.15], [8.01, 5.53, 7.86], [8.22, 7.2, 10.19], [2.45, 9.24, 4.11], [6.94, 3.11, 6.68], [5.16, 1.14, 5.94], [2.34, 10.08, 1.59], [3.78, 8.37, 7.84], [5.88, 7.36, 9.61], [2.9, 9.63, 9.86], [7.69, 8.9, 1.7], [8.1, 6.18, 2.03], [1.31, 2.4, 6.74], [2.84, 6.72, 5.44], [3.66, 3.31, 7.83], [10.54, 7.01, 4.81], [2.61, 4.12, 4.73], [0.25, 10.36, 5.87], [2.65, 1.18, 4.74], [10.55, 6.64, 9.48], [0.36, 1.12, 3.22], [10.73, 5.68, 2.47], [4.87, 4.16, 5.52], [7.16, 1.86, 4.04], [2.84, 5.75, 2.87], [5.8, 9.86, 3.55], [8.62, 8.24, 7.27], [0.38, 8.07, 7.06], [9.26, 2.89, 8.13], [5.68, 9.1, 6.19], [3.69, 5.9, 9.68], [2.1, 3.05, 2.12], [3.17, 0.82, 7.65], [8.52, 1.83, 10.3], [5.72, 6.47, 5.43], [8.08, 10.18, 5.41], [10.67, 3.8, 4.21], [2.65, 3.77, 10.09]]}}, "density": {"method": "The volume that VASP's r²SCAN+rVV10 gave after the learned potential's quench.", "known_error": "It was 4% from the measured density (root mean square) in 45 oxide glasses and dense films.", "g_per_cm3": 6.81}, "thermal_conductivity": {"method": "Calculated by the harmonic theory of Allen and Feldman, in r²SCAN+rVV10 without spin, by our plane-wave PAW DFT code. That relaxed the cell's atoms again at its volume, to 0.003 eV/Å, and found its force constants by perturbation theory, at 500 eV and Γ. They were interpolated to 4×4×4 wavevectors, with the long-ranged forces of the Born charges. A mode's diffusivity sums its couplings to the others by the heat flux, and we gave that sum's delta function a Gaussian's standard deviation of 1.2 meV, which is four spacings of the lower half of the modes. The modes have Bose–Einstein statistics, and the structure is frozen at every temperature. Anharmonicity, the long free paths of sound waves, any electrons' heat and a film's interfaces are left out.", "known_error": "It usually reads low, and it failed its check on films. For about 55 bulk oxide glasses at room temperature, it gave a median 0.8 of the measured value, and 0.65 to 1.1 for eight in ten. About a quarter of those were measured as diffusivities, which we multiplied by our own heat capacities. For 19 oxide and nitride films the median was 0.8 too, but that range was 0.5 to 1.6, and it predicted the changes between one laboratory's films no better than assuming none. In–Zn and In–Ga–Zn oxides read 0.45 to 0.75, and no oxide of Hf or Zr could be checked. Other temperatures are nearly unchecked, and the cold values can be much lower still, as Si₃N₄'s was at 100 K.", "cautions": ["Some of these results are doubtful; see the notes after them."], "at_300_k_w_per_m_k": 0.838, "along_x_y_and_z_at_300_k_w_per_m_k": [0.893, 0.839, 0.782], "by_temperature_w_per_m_k": {"100 K": 0.409, "150 K": 0.566, "200 K": 0.685, "250 K": 0.773, "300 K": 0.838, "400 K": 0.921, "500 K": 0.969, "600 K": 0.998}, "notes_on_the_results": {"cautions": ["In this cell, the Bragg reflections are near or over our limit for a glass, so there may be some crystalline order.", "In this cell, some interpolated modes away from Γ are imaginary, and are left out."]}}, "dielectric_response": {"method": "Perturbation theory in r²SCAN+rVV10 by our DFT code, on a shifted 2×2×2 mesh, with the ions' part from the harmonic modes at Γ. One soft mode can dominate that part in a cell.", "known_error": "These weren't themselves checked against measurements. In 356 oxide cells both constants were a median 2% above those of a method in VASP, whose static constant erred by about 25% against measured oxides. That one was 1.6 to 1.8 times too high for five of nine films with much La or Zr, and only 0.4 to 0.6 of the four highest measured constants, those of Nb₂O₅, SrTa₂O₆, LaLuO₃ and a bismuth borate.", "electronic_dielectric_constant": 4.75, "static_dielectric_constant": 31.6, "mean_born_charges_e": {"Hf": 5.34, "Nb": 5.88, "O": -2.48}}, "run_times": ["r²SCAN+rVV10 relaxation, perturbation theory with a field and Allen–Feldman sums in our DFT code (98 atoms): 690 s on 16 vCPUs (AMD EPYC)."]}